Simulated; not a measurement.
{"step": "IrCl(CO)3* → IrCl(CO)2* + CO*", "covered_by": "CO*, 6 in the cell, or 5.8 a nm²", "face": "Ir(111)", "about": "Part of a network of reactions for the thermal atomic layer deposition of Ir on itself. The slab was cut from the crystal at rev-vdW-DF2's lattice (a = 3.859 Å), and is 11.1 Å thick, with its lowest 67% of atoms held. In rev-vdW-DF2's tests of this slab with Cl, CO and an adatom, a finer k-mesh than the energies' moved an energy of adsorption by up to 0.02 eV (1.0%), a wider cell (where the site was the same) by 0.05 eV (2.3%), and more held layers by 0.06 eV (2.9%), where the percentages are of those energies' mean size.", "method": "Plane-wave PAW DFT in our DFT code. rev-vdW-DF2 made the structures and vibrations, from starts that learned potentials proposed, and r²SCAN+rVV10, optB88-vdW and RPBE are single points on those structures. optB88-vdW is close kin to rev-vdW-DF2, so their agreement shows little. RPBE has no dispersion, so it binds large fragments too weakly, to the slab and to each other. A star marks what is adsorbed. Energies are electronic, with no zero-point energy unless they say so. PET-MAD ran with D3 dispersion. The slab is Ir96, with its lowest 64 atoms held, in a cell of 1.03 nm² by 30 Å, with a dipole correction. Its k-mesh is 2×2 shifted for structures and 3×3 shifted for energies, which are extrapolated from a Gaussian smearing of 0.2 eV. Each energy had a search for lower electronic states. rev-vdW-DF2's also tested for a magnet, and the other methods have spin only where it found one. In a bond or a structure the slab's atoms are marked (s) and the layer's (l), and z is from the slab's highest atom under the layer alone. Atoms count as bonded within 1.22 times the sum of their covalent radii plus 0.1 Å, and hollows of different stacking aren't told apart. Wavenumbers are with the slab held still, so by the reduced mass the stretch of a bond to one of its atoms is too low, by up to about half where that atom is much the lighter. The layer is held still too, so the stretch of a heavy atom's bond to one of its light atoms can be several times too low. The layer's copies are spectators, and whatever the equation names is added to them. Every structure has that same count, which stay whole on the slab but are arranged anew, and its energy is taken against the layer alone, as its own search arranged it, which needn't be the lowest way. What is added can squeeze the spectators into the rest of a small cell, which can cost more than on a wide face at this coverage. Only a metal atom that is added, bare or in a complex, may bond to spectators, and not if one of its ligands is their like. Any other bond to one counts as another species, and so as another step. Whether such a layer would form, or last at a process's temperature, isn't tested here. Each reactant and product is at its lowest found, in a cell of its own with the whole layer. But IrCl(CO)3* was sought by landing the free molecule, so a lower form may lie behind a barrier. A path may pass through such a form, and the values still count from the given one.", "the_layer_alone_in_rev-vdW-DF2": {"copies_by_their_bonds": {"C to 1 Ir": 6}}, "search": "The learned potential PET-MAD began 18 scans and 40 guesses with the bonds half made, tried tops in 80 further arrangements of the spectators, and refined the lowest. DFT tried 4 of its lowest paths, and a lower one may exist. Moves between sites, of the spectators too, are taken to be faster than the step.", "known_errors": ["Against 15 barriers of small molecules on Ru, Rh, Ir and NiAl, derived from measurements (three are those of functionals that match molecular beams, one of them RPBE), the mean absolute error was 0.41 eV (46% of the mean size) in rev-vdW-DF2, 0.50 (55%) in r²SCAN+rVV10, 0.35 (39%) in optB88-vdW and 0.16 (18%) in RPBE. On average rev-vdW-DF2 put the 7 from the gas 0.56 eV (77%) too low, the 5 splittings on the surface 0.29 eV (31%) too low and the 3 recombinations 0.28 eV (22%) too high. In rev-vdW-DF2, 29 differences between them of over 0.2 eV (0.87 on average) were 58% off, and 86% had the right sign. So rev-vdW-DF2 missed our pass mark (0.2 eV and 25%, with differences under 50% off and 85% right in sign). RPBE met it. Trends between faces are barely tested. No measured case had a halogen, a precursor or a large ligand, or was on Mo or a silicide.", "In all 26 whole reactions that were checked against tabulated enthalpies (of metal halides, carbonyls and RuO₄), all four methods put the way from the gaseous precursor to the film too far uphill, by a mean 1.6 to 1.9 eV a molecule (47% to 57% of the mean size). Their spread doesn't show this error, and how it's shared among the steps is unknown.", "That check is of clean faces. Among spectators only two values were checked, water's binding among O on Ru and CO's barrier to burning among O on Rh (with 0.44 of a layer, against the measured 0.5), and the mean absolute error was 0.18 eV (20% of the mean size) in rev-vdW-DF2, 0.33 (37%) in r²SCAN+rVV10, 0.18 (21%) in optB88-vdW and 0.27 (30%) in RPBE. These are too few for a pass.", "A lower arrangement may exist. A fragment that is no step's reactant has seldom had such a start.", "Of 161 random states and tops on covered faces, a search twice as long from another seed found one lower by over 0.1 eV for 29 (18%), by 1.12 eV at most, and only a higher one for 25. It found one for 1 of the 2 that had none.", "In 14 random cases with no spin in the narrower cells, VASP's r²SCAN+rVV10 gave the saddles' heights over their two ends within 0.008 eV of this program's on average (1.0% of their mean size), and 0.04 eV at worst."], "outcome": "The top is a saddle that was converged on DFT's forces, with a negative curvature along its mode. DFT relaxations from its two sides gave the structures before and after it. Those could stop at 0.05 eV/Å, so either may be a shelf and no true minimum.", "top_above_the_reactants_eV": {"covered": {"rev-vdW-DF2": 0.28, "r²SCAN+rVV10": 0.24, "optB88-vdW": 0.27, "RPBE": 0.37, "range": "0.13 eV, 45% of their mean size (0.04 eV without RPBE)"}, "clean": {"rev-vdW-DF2": 0.02, "r²SCAN+rVV10": 0.02, "optB88-vdW": 0.03, "RPBE": 0.02}}, "top_above_the_free_molecule_eV": {"covered": {"rev-vdW-DF2": -2.19, "r²SCAN+rVV10": -2.85, "optB88-vdW": -2.12, "RPBE": 0.45, "range": "3.30 eV, 173% of their mean size (0.73 eV without RPBE)", "signs": "differ, but only by RPBE's"}, "clean": {"rev-vdW-DF2": -3.31, "r²SCAN+rVV10": -3.93, "optB88-vdW": -3.21, "RPBE": -1.54}}, "rise_of_the_top_from_the_clean_face_eV": {"rev-vdW-DF2": 1.12, "r²SCAN+rVV10": 1.08, "optB88-vdW": 1.09, "RPBE": 1.99, "range": "0.91 eV, 69% of their mean size (0.04 eV without RPBE)", "signs": "agree"}, "entrance": "PET-MAD pressed the molecule through the layer onto the slab and lifted it off in several ways, and DFT relaxed only the highest point of the lowest one or two, with the height of its centre held and springs that keep its bonds from stretching far, which can raise it. A point whose layer then moved by over 0.8 Å is passed over, so the easiest way in may be lower. It lay 5.3 Å from the slab, and at -0.11 eV against the free molecule in rev-vdW-DF2. So no clear barrier over the gas was seen, but the potential may hide one further in.", "rates": {"about": "By transition-state theory, at kT/h over the highest in free energy of the top and the two sides, with no tunnelling, diffusion or count of equivalent paths. Where two fragments meet, a constant is per site, and is to be multiplied by both coverages. The adsorbate's atoms vibrate harmonically on a rigid slab, with imaginary modes and those under 50 cm⁻¹ raised to that, which understates the entropy of what is loosely bound. They leave out the layer's own vibrations and the entropy of its arrangements. The products apart have no energy here, so no rise to them is counted.", "°C": [200, 300, 400], "forward": {"rev-vdW-DF2_zero_point_change_to_the_top_eV": -0.01, "rev-vdW-DF2_prefactor_over_the_top_at_300_°C_per_s": "3.0e+12", "log10_rate_constant_per_s": {"rev-vdW-DF2": [9.6, 10.1, 10.5], "r²SCAN+rVV10": [10.1, 10.5, 10.8], "optB88-vdW": [9.8, 10.3, 10.6], "RPBE": [8.7, 9.4, 9.9], "range": [1.4, 1.1, 0.9], "range_without_RPBE": [0.5, 0.4, 0.3]}}, "from_the_gas": {"about": "Of an ideal gas that is trapped at every collision, and then either leaves or takes this step, on 15 sites a nm². It assumes a free way to where the path begins, which may be a ready hole in the layer, so the real chance may be orders of magnitude lower.", "collisions_per_site_and_s_at_10_Pa": [4600.0, 4200.0, 3800.0], "log10_chance_per_collision_if_the_way_in_is_free": {"rev-vdW-DF2": [0.0, 0.0, 0.0], "r²SCAN+rVV10": [0.0, 0.0, 0.0], "optB88-vdW": [0.0, 0.0, 0.0], "RPBE": [-11.6, -10.6, -9.9], "range": [11.6, 10.6, 9.9], "range_without_RPBE": [0.0, 0.0, 0.0]}}}, "in_rev-vdW-DF2": {"apart": {"IrCl(CO)3*": "Ir to 3 Ir; C to 1 Ir (×2); Cl to 1 Ir", "CO*": "C to 1 Ir"}, "along_the_path": {"before": {"eV_against_the_top_on_the_structures_mesh": -0.16, "parting_Ir1–C2_Å": 2.04, "bonded": "Ir to 3 Ir; C to 1 Ir (×2); Cl to 1 Ir"}, "top": {"eV_against_the_top_on_the_structures_mesh": 0.0, "parting_Ir1–C2_Å": 2.66, "bonded": "Ir to 3 Ir; C to 1 Ir (×2); Cl to 1 Ir"}, "after": {"eV_against_the_top_on_the_structures_mesh": -0.27, "parting_Ir1–C2_Å": 3.12, "bonded": "Ir to 3 Ir; C to 2 Ir; C to 1 Ir; Cl to 1 Ir"}}, "at_the_top": {"bonds_to_the_slab_Å": {"Ir1–Ir(s)": [2.64, 2.72, 2.73], "C2–Ir(s)": [1.89], "C6–Ir(s)": [2.01], "Cl8–Ir(s)": [2.59]}, "own_bonds_Å": {"C2–O3": 1.17, "Ir1–C4": 1.87, "C4–O5": 1.15, "Ir1–C6": 2.02, "C6–O7": 1.18, "Ir1–Cl8": 2.38}, "bader_charge_e": -0.4, "bader_charges_e": {"Ir1": 0.49, "C2": 0.88, "O3": -1.07, "C4": 0.98, "O5": -1.06, "C6": 0.8, "O7": -1.07, "Cl8": -0.36}, "work_function_eV": {"the_layer_alone": 6.11, "with_it": 6.12}, "wavenumbers_cm-1": "101i 57 74 81 84 111 121 125 132 138 223 228 284 393 413 420 445 448 482 497 531 1778 1910 2024", "to_the_nearest_spectators_Å": ["C4–O(l) 2.84", "C6–C(l) 2.93", "Cl8–C(l) 3.19"], "structure_Å": "Ir1 0.00 0.00 2.03; C2 -0.59 -2.56 1.62; O3 -0.73 -3.04 2.68; C4 0.04 1.21 3.45; O5 -0.03 1.94 4.34; C6 -2.01 0.18 1.92; O7 -2.88 -0.02 2.70; Cl8 2.11 -1.06 2.34; Ir(s) -0.31 -1.73 -0.05; Ir(s) -1.69 0.67 0.00; Ir(s) 1.05 0.72 -0.28; Ir(s) 2.42 -1.63 -0.17; O(l) 2.39 2.72 2.94; C(l) -2.84 2.98 1.82; C(l) 5.25 -1.25 1.80"}}, "doubts": ["Some of these results are doubtful; see the notes after them."], "notes_on_the_results": {"doubts": ["On PET-MAD 22 of 64 starts of IrCl(CO)3* on the clean face broke up, so it may split as it lands. Its state is only the lowest that stayed whole."]}, "run_times": ["a search for a fragment's layers with the learned potential PET-MAD (136 atoms): 3,047 s on 16 vCPUs (AMD EPYC).", "anneals by molecular dynamics, and relaxations with a learned potential, and not DFT (108 atoms): 97 s on one shared H100.", "relaxations with a learned potential, and not DFT (108 atoms): 1 s on one shared H100.", "rev-vdW-DF2 relaxation of a slab in our DFT code, 5 runs (108 atoms): 97 to 261 s each on 16 vCPUs (AMD EPYC, Intel Xeon).", "rev-vdW-DF2 single point on a slab in our DFT code, with a search for lower electronic states, 4 runs (108 to 116 atoms): 56 to 1,126 s each on 16 vCPUs (AMD EPYC, Intel Xeon).", "a search for a fragment's poses with the learned potential PET-MAD (104 atoms): 757 s on 16 vCPUs (AMD EPYC).", "a search for a step's saddles with the learned potential PET-MAD, 2 runs (104 to 116 atoms): 642 to 1,289 s each on 16 vCPUs (AMD EPYC).", "a search for a fragment's poses among spectators with the learned potential PET-MAD (116 atoms): 1,641 s on 16 vCPUs (Intel Xeon).", "rev-vdW-DF2 search for a saddle and its ends in our DFT code, with the learned potential PET-MAD choosing the steps (116 atoms): 2,134 s on 16 vCPUs (Intel Xeon).", "r²SCAN+rVV10 single point on a slab in our DFT code, with a search for lower electronic states, 2 runs (108 to 116 atoms): 286 to 540 s each on 16 vCPUs (AMD EPYC, Intel Xeon).", "optB88-vdW single point on a slab in our DFT code, with a search for lower electronic states, 2 runs (108 to 116 atoms): 80 to 101 s each on 16 vCPUs (AMD EPYC).", "RPBE single point on a slab in our DFT code, with a search for lower electronic states, 2 runs (108 to 116 atoms): 135 to 259 s each on 16 vCPUs (Intel Xeon).", "rev-vdW-DF2 force constants of an adsorbate by finite differences in our DFT code, 2 runs (116 atoms): 1,070 to 1,348 s each on 16 vCPUs (Intel Xeon)."]}